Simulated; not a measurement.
{"formula": "GaAl(BO3)2", "space_group": "R-3", "property": "lattice thermal conductivity", "of": {"temperature_K": 600}, "method": {"name": "the phonons' Boltzmann equation with three-phonon, four-phonon and isotope scattering, and wave-like tunnelling between branches, on forces from r²SCAN", "program": "The DFT code, phono3py 4.13 and FourPhonon 1.3, with our own scripts for the force constants", "known_error": "In our test of r²SCAN near 300 K on 44 crystals that are bonded in three dimensions, it lay typically 13% above single crystals' measured values and 50% above polycrystals', and one in ten was off by a factor of 2."}, "notes": ["Ga and Al are ordered here on sites with like surroundings, over which a real sample may mix them at random. The conductivity is the ordered model's. Scattering by disorder is left out, so the disordered alloy's may be several times lower, above all where it mixes unlike masses.", "The conductivity is a mean over directions, for the perfect lattice as it is at 0 K, whether or not that survives to this temperature.", "The force constants were fitted to the forces in 142 randomly displaced supercells, with Born charges found by perturbation theory with r²SCAN.", "The strongest bonds set the cubic forces' share, which says little of a loosely held atom.", "The carriers' medians are weighted by the heat that each mode carries, and that of the free path needn't be the product of the other two. These medians follow whichever modes still carry the heat, so more scattering can raise them.", "Branches are counted from the lowest at each wavevector.", "The phonons' mesh has 1,089 wavevectors, and a listed mode's share of the heat is that of all its equivalent wavevectors together. The modes nearest Γ also stand for the longer waves that the mesh misses, so their shares, and those of the lowest frequencies, depend on the mesh.", "Tunnelling between branches is in the conductivity, and is left out of the shares of the heat and of the medians.", "Wavevectors q are in the reciprocal axes of the conventional cell.", "The remaining notes are on the crystal's structure and ground state.", "The gap in r²SCAN is typically 20 to 30% too narrow, by our tests."], "values": {"conductivity_W_per_m_K": 9.8, "conductivity_by_axis_W_per_m_K": {"a": 10, "b": 10, "c": 9.0}, "isotopically_pure_conductivity_W_per_m_K": 10, "conductivity_in_100_nm_grains_W_per_m_K": 7.6, "conductivity_by_axis_within_one_100_nm_grain_W_per_m_K": {"a": 8.3, "b": 8.3, "c": 6.3}, "frequency_below_which_heat_is_carried_in_100_nm_grains_cm-1": {"50%": 156, "90%": 414}, "percent_of_heat_by_the_lowest_three_branches_in_100_nm_grains": 64, "lattice_thermal_diffusivity_mm2_per_s": 2.4, "isochoric_heat_capacity_MJ_per_m3_K": 4.17, "heat_carriers": {"median_free_path_nm": 19, "median_speed_km_per_s": 4.9, "median_lifetime_ps": 3.4, "percent_of_heat_capacity_that_carries_half_the_heat": 1.0}, "frequency_below_which_heat_is_carried_cm-1": {"50%": 136, "90%": 389}, "percent_of_heat_by_frequency_cm-1": {"0 to 50": 6, "50 to 100": 30, "100 to 150": 22, "150 to 200": 13, "200 to 250": 3, "250 to 300": 6, "300 to 350": 6, "350 to 400": 6, "400 to 450": 3, "450 to 500": 1, "over 500": 4}, "percent_of_heat_by_branch": {"1": 25, "2": 22, "3": 25, "4": 3, "5": 3, "6": 3, "7 to 30": 19}, "modes_that_carry_the_most_heat": [{"branch": 3, "at": "q = (1/11, 0, 0)", "equivalent_wavevectors": 6, "frequency_cm-1": 82, "speed_km_per_s": 10, "lifetime_ps": 9.4, "percent_of_heat": 5.2}, {"branch": 3, "at": "q = (0, 0, 1/3)", "equivalent_wavevectors": 2, "frequency_cm-1": 68, "speed_km_per_s": 8.4, "lifetime_ps": 31, "percent_of_heat": 4.3}, {"branch": 2, "at": "q = (1/11, 0, 0)", "equivalent_wavevectors": 6, "frequency_cm-1": 48, "speed_km_per_s": 6.2, "lifetime_ps": 17, "percent_of_heat": 3.3}, {"branch": 2, "at": "q = (1/11, 0, 1/3)", "equivalent_wavevectors": 6, "frequency_cm-1": 62, "speed_km_per_s": 5.5, "lifetime_ps": 22, "percent_of_heat": 3.1}, {"branch": 3, "at": "q = (0, 1/11, 1/3)", "equivalent_wavevectors": 6, "frequency_cm-1": 98, "speed_km_per_s": 8.7, "lifetime_ps": 6.8, "percent_of_heat": 2.4}, {"branch": 1, "at": "q = (0, 1/11, 1/3)", "equivalent_wavevectors": 6, "frequency_cm-1": 63, "speed_km_per_s": 5.5, "lifetime_ps": 16, "percent_of_heat": 2.3}, {"branch": 3, "at": "q = (1/11, 0, 1/3)", "equivalent_wavevectors": 6, "frequency_cm-1": 104, "speed_km_per_s": 9.3, "lifetime_ps": 4.3, "percent_of_heat": 1.8}, {"branch": 1, "at": "q = (1/11, 0, 1/3)", "equivalent_wavevectors": 6, "frequency_cm-1": 57, "speed_km_per_s": 5.2, "lifetime_ps": 14, "percent_of_heat": 1.7}], "heat_capacity_weighted_anharmonic_linewidth_percent_of_frequency": 1.9, "cubic_forces_at_classical_thermal_displacements_percent_of_harmonic": 16, "four_phonon_percent_of_heat_carrying_phonons_scattering": 6, "tunnelling_percent_of_conductivity": 7}, "structure": {"cell": {"a": 4.519, "c": 13.97}, "sites": [["Ga", "3a", 0, 0, 0], ["Al", "3b", 0, 0, 0.5], ["B", "6c", 0, 0, 0.2482], ["O", "18f", 0.0094, 0.3092, 0.2482]], "relaxed_in": "r²SCAN", "starting_structure": "a calculated one from the Alexandria database"}, "ground_state": {"method": "r²SCAN", "program": "dft", "energy_above_hull_meV_per_atom": 0, "magnetic_order": "none"}, "notes_on_the_results": {"notes": ["The conductivity would be 6% higher without four-phonon scattering, and 1% higher in the relaxation-time approximation.", "Our own correction for the longest sound waves, which phono3py's mesh samples poorly, gives 11% of the conductivity.", "The grains' walls are taken to scatter every phonon. The conductivity in grains includes 0.67 W/(m K) of tunnelling, which was calculated again with the walls' scattering added to the modes' widths. The values by axis within one grain include tunnelling.", "Tunnelling isn't calculated again for the mean values without four-phonon scattering and with one isotope of each element, but is held at 0.66 W/(m K).", "By the fitted force constants, the lowest optical mode at Γ is 258 cm⁻¹, moving the atoms mostly perpendicular to c, with 58% of its kinetic energy on Ga and 31% on O; and the lowest mode of the waves that double the cell, at q = (0, 0, 3/2), is 157 cm⁻¹, moving the atoms mostly perpendicular to c, with 69% of its kinetic energy on Ga and 25% on O. A mode can be low because its atoms are heavy, so these shares needn't show which atom is held most loosely.", "A separate calculation of its harmonic spectrum, by frozen waves, found no imaginary mode at its own wavevectors."]}, "run_times": {"this_property": ["Drawing of randomly displaced supercells: 2 s on 4 vCPUs (AMD EPYC).", "r²SCAN single point, 144 runs: from 8 s (30 atoms, 12 k-points) to 21 s (50 atoms, 12 k-points) on 4 vCPUs (AMD EPYC), summing to 32 min.", "r²SCAN single point, 2 runs (50 atoms, 16 k-points): 8 to 9 s each on 16 vCPUs (AMD EPYC).", "r²SCAN DFPT permittivity and Born charges with their ground state (10 atoms, 100 k-points, further k-points of its own for the field's response): 7 s on 16 vCPUs (AMD EPYC).", "phono3py and FourPhonon, phonon Boltzmann transport with three-phonon scattering and randomly sampled four-phonon processes, after a fit of force constants to given forces (10 atoms, 1,089 three-phonon q-points): 5.5 min on 16 vCPUs (AMD EPYC).", "Together these used 3.7 vCPU-hours."]}}